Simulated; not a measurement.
{"formula": "Hg2NbBr5", "space_group": "I4mm", "property": "orbital make-up of the electronic states", "method": {"name": "r²SCAN+rVV10, with Löwdin's projections of the states", "program": "our DFT code", "known_error": "In our tests on 61 crystals, our DFT code and VASP agreed within 0.05 eV on a centre and 1 point on a share nine times in ten, but another choice of orbitals often changes a share by 10 to 60% of itself, and typically moves a centre by 0.1 eV, or by 0.3 for an early metal's d and 0.7 for a metal's p."}, "notes": ["Our DFT code projects the states on free atoms' orbitals, made orthogonal by Löwdin's method, and our own script averages over energy, so counts and shares are approximate.", "A shell's centre is the mean energy of the middle 80% of its filled states, over all its element's atoms, and its marks are the means around their 10% and 90% points. Its count includes its share of the bonds, so a formally empty shell has one too.", "Energies are from the Fermi level, and states are counted down to −17 eV. A shell may have gaps between its marks, so its centre is a mean and needn't be a level. Weight in a distant band can pull a mark far out, and the centre too.", "Densities of states are of both spins, and are converged to about 5%, except beside narrow peaks and in dips. Those at the Fermi level are averaged over about 0.1 eV, so beside a steep edge they take in its tail.", "The rest of the states lies in shells that aren't named, such as most elements' outer s, or in no orbital, as between the atoms. Most metals' empty p shells aren't projected on, so their neighbours' counts and shares take in part of that weight.", "These states are calculated without spin–orbit coupling, which would split Br 4p and Hg 5d.", "The remaining notes are on the crystal's structure and ground state.", "Without a U, r²SCAN+rVV10 can turn an insulating oxide or halide with moments into a metal.", "r²SCAN+rVV10 can give a metal moments that are too large, or that the real one lacks, and can choose the wrong order."], "values": {"filled_shells": {"Hg 5d": {"electrons_per_atom": 10.0, "centre_eV": -6.29, "lower_mark_eV": -7.0, "upper_mark_eV": -5.7}, "Nb 4d": {"electrons_per_atom": 3.7, "centre_eV": null, "lower_mark_eV": null, "upper_mark_eV": -1.5}, "Br 4p": {"electrons_per_atom": 5.3, "centre_eV": -3.8, "lower_mark_eV": -5.5, "upper_mark_eV": -2.2}}, "states_at_the_fermi_level_per_eV_per_atom": 0.22, "mean_states_per_eV_per_atom_in_ranges_from_the_fermi_level": {"−1.5 to 0 eV": 0.12, "−0.3 to 0 eV": 0.18, "0 to 0.3 eV": 0.24, "0 to 1.5 eV": 0.58}, "shares_at_the_fermi_level_percent": {"Nb 4d": 51, "Br 4p": 26, "the rest": 23}, "states_at_the_fermi_level_per_eV_per_atom_of_its_element": {"Hg 5d": 0.004, "Nb 4d": 0.87, "Br 4p": 0.091}}, "structure": {"cell": {"a": 9.4, "c": 5.814}, "sites": [["Hg", "4b", 0, 0.5, 0], ["Nb", "2a", 0, 0, 0.1455], ["Br", "2a", 0, 0, 0.5562], ["Br", "8c", 0.1821, 0.1821, 0.0448]], "relaxed_in": "r²SCAN+rVV10", "starting_structure": "a calculated one from the Alexandria database"}, "ground_state": {"method": "r²SCAN+rVV10", "program": "our DFT code", "energy_above_hull_meV_per_atom": 118, "magnetic_order": "antiferromagnetic"}, "notes_on_the_results": {"notes": ["Part of Nb 4d lies far down, among the s bands, which pull its lower mark down to −10.1 eV, and can pull its centre too, which comes out at −4.55 eV, so neither is given as a value.", "Within 1.5 eV of the Fermi level the density of states, per eV and atom and averaged over about 0.1 eV, is highest (1.39) at +0.50 eV. It stays above half of that from +0.38 to +0.93 eV. Within 1.5 eV of the Fermi level it is lowest (0.079) at −0.80 eV."]}, "run_times": {"this_property": ["Our DFT code, r²SCAN+rVV10 single point with density of states, 2 runs (16 atoms, 588-point k-mesh for the density of states, spin-polarised): 51 s (96 k-points) and 64 s (324 k-points) on 16 vCPUs (AMD EPYC)."]}}